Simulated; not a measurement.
{"material": "Sn(100) on Pt₂Si(112) (ThH₂ structure)", "family": "metal films on ceramics with which they would react", "design": {"metal": "Sn(100)", "substrate": "Pt2Si(112)"}, "interface": "Sn(100) on Pt₂Si(112) (ThH₂ structure)", "metal_structure": "β-tin", "model": "A clean film on a clean face, at 0 K. It is strained to a common cell with at least six of its atoms to a layer, and never to a smaller one or a multiple of that, even where the two lattices match, so it usually meets the face at many different sites. The work of adhesion is the work to part them, or twice the metal's surface energy if that is less. The contact angle follows from it by the Young–Dupré equation.", "method": "r²SCAN+rVV10 with PAW at 450 eV, in the DFT code. The learned potential PET-MAD searched for the face's reconstruction and the film's placing, and DFT relaxed the lowest that it found, with the ceramic's lower half held and the film's outer layers rigid. There is no dipole correction. Each material's crystal and surface energy, and an insulator's band edges, were calculated once beforehand, and aren't among this design's timed runs.", "check_against_measurements": {"summary": "This method failed its check. On 45 pairs that would react, changes in the work of adhesion were 1.3 J/m² from those of liquid drops, mostly read at second hand, where 0.45 was allowed and predicting none gives 0.94. Under half of the large changes had the right sign. The drops' works were divided by 0.78, for temperature. A real drop lies on the products of its reaction, while this film lies on the unreacted crystal. The angle was not scored, and the height and any barrier are unchecked.", "properties": {}}, "work_of_adhesion_J_per_m2": 1.19, "work_to_part_J_per_m2": 1.73, "work_to_part_before_sides_relax_J_per_m2": 2.26, "work_to_part_by_PET_MAD_J_per_m2": 1.49, "given_back_as_sides_relax_J_per_m2": {"film": 0.38, "ceramic": 0.15}, "contact_angle_degrees": 0, "metal_surface_energy_J_per_m2": 0.59, "ceramic_surface_energy_mean_of_both_faces_J_per_m2": 1.81, "first_layer_above_highest_ceramic_atom_angstrom": 2.21, "first_layer_to_nearest_ceramic_atom": {"Sn–Si": {"least_angstrom": 2.79, "mean_angstrom": 3.24, "film_atoms": 12, "film_atoms_near_the_least": 5, "near_means_within_angstrom": 0.35}, "Sn–Pt": {"least_angstrom": 2.71, "mean_angstrom": 2.9, "film_atoms": 12, "film_atoms_near_the_least": 9, "near_means_within_angstrom": 0.35}}, "in_the_top_angstrom_of_a_cell_of_the_bare_face": "1 Si and 2 Pt", "area_angstrom2": 113.2, "film_principal_strains": [0.0406, -0.0209], "angle_as_laid_between_film_shortest_in_plane_bond_and_face_shortest_repeat_degrees": 12.8, "k_mesh": [4, 2, 1], "crystals": ["Pt₂Si is indexed in I4/mmm, with a = 3.935 Å, c = 5.933 Å, as DFT relaxed it. It started from the Crystallography Open Database's entry 1539010, which PET-MAD relaxed first."], "structure_relaxed_by_PET_MAD": {"cell_angstrom": [[-5.564, 4.067, 0.0], [-11.129, -12.201, 0.0], [0.0, 0.0, 30.545]], "elements": ["Si", "Si", "Si", "Si", "Si", "Pt", "Pt", "Pt", "Pt", "Pt", "Pt", "Pt", "Pt", "Pt", "Pt", "Si", "Si", "Si", "Si", "Si", "Pt", "Pt", "Pt", "Pt", "Pt", "Pt", "Pt", "Pt", "Pt", "Pt", "Si", "Si", "Si", "Si", "Si", "Pt", "Pt", "Pt", "Pt", "Pt", "Pt", "Pt", "Pt", "Pt", "Pt", "Pt", "Pt", "Pt", "Pt", "Pt", "Pt", "Pt", "Pt", "Pt", "Pt", "Si", "Si", "Si", "Si", "Si", "Pt", "Pt", "Pt", "Pt", "Pt", "Pt", "Pt", "Pt", "Pt", "Pt", "Si", "Si", "Si", "Si", "Si", "Sn", "Sn", "Sn", "Sn", "Sn", "Sn", "Sn", "Sn", "Sn", "Sn", "Sn", "Sn", "Sn", "Sn", "Sn", "Sn", "Sn", "Sn", "Sn", "Sn", "Sn", "Sn", "Sn", "Sn", "Sn", "Sn", "Sn", "Sn", "Sn", "Sn", "Sn", "Sn", "Sn", "Sn", "Sn", "Sn", "Sn", "Sn", "Sn", "Sn", "Sn", "Sn", "Sn", "Sn", "Sn", "Sn", "Sn", "Sn"], "positions_angstrom": [[-13.914, -5.712, 5.5], [-8.349, -1.645, 5.5], [-8.349, -5.712, 5.5], [-13.914, -9.779, 5.5], [-2.785, -1.645, 5.5], [-15.258, -7.745, 5.642], [-9.694, -3.678, 5.642], [-9.694, -7.745, 5.642], [-4.129, 0.389, 5.642], [-4.129, -3.678, 5.642], [-12.572, -7.745, 5.645], [-7.008, -3.678, 5.645], [-12.572, -3.678, 5.645], [-1.443, 0.389, 5.645], [-7.008, 0.389, 5.645], [-11.13, -7.744, 7.542], [-5.566, -3.677, 7.542], [-11.13, -3.677, 7.542], [-11.13, -11.811, 7.542], [-5.566, 0.39, 7.542], [-12.516, -5.711, 7.583], [-6.951, -1.644, 7.583], [-6.951, -5.711, 7.583], [-12.516, -9.778, 7.583], [-6.951, 2.423, 7.583], [-9.744, -9.777, 7.583], [-9.744, -1.644, 7.583], [-9.744, -5.71, 7.583], [-4.179, 2.424, 7.583], [-4.179, -1.644, 7.583], [-13.911, -5.71, 9.574], [-8.346, -1.643, 9.574], [-8.346, -5.71, 9.574], [-13.911, -9.777, 9.574], [-2.782, -1.643, 9.574], [-15.302, -7.743, 9.574], [-9.738, -3.676, 9.574], [-9.738, -7.743, 9.574], [-4.173, 0.391, 9.574], [-4.173, -3.676, 9.574], [-12.52, -7.743, 9.574], [-6.955, -3.676, 9.574], [-12.52, -3.676, 9.574], [-1.391, 0.391, 9.574], [-6.955, 0.391, 9.574], [-12.498, -5.703, 11.577], [-6.956, -1.609, 11.61], [-6.926, -5.724, 11.582], [-12.518, -9.762, 11.565], [-6.982, 2.459, 11.605], [-9.756, -9.765, 11.568], [-9.728, -1.635, 11.643], [-9.735, -5.733, 11.58], [-4.222, 2.43, 11.552], [-4.212, -1.597, 11.578], [-11.113, -7.737, 11.694], [-5.547, -3.66, 11.692], [-11.104, -3.671, 11.703], [-11.144, -11.798, 11.676], [-5.582, 0.412, 11.727], [-15.312, -7.63, 13.751], [-9.695, -3.715, 13.728], [-9.726, -7.718, 13.845], [-4.218, 0.604, 13.91], [-4.167, -3.589, 13.735], [-12.518, -7.728, 13.754], [-6.98, -3.674, 13.65], [-12.471, -3.739, 13.787], [-1.407, 0.466, 13.779], [-6.991, 0.515, 13.747], [-13.925, -5.664, 13.505], [-8.31, -1.594, 13.632], [-8.301, -5.746, 13.541], [-13.954, -9.676, 13.465], [-2.878, -1.512, 13.548], [-19.388, -7.791, 16.329], [-22.458, -8.504, 16.049], [-20.393, -13.808, 16.298], [-23.208, -14.758, 16.2], [-25.547, -16.755, 16.391], [-17.098, -5.634, 15.48], [-16.505, -9.367, 15.502], [-19.38, -10.808, 16.358], [-22.453, -11.429, 16.025], [-25.29, -12.644, 16.349], [-27.893, -13.941, 15.368], [-30.594, -15.641, 16.317], [-14.953, -7.821, 19.24], [-17.66, -9.177, 19.24], [-20.489, -10.534, 19.324], [-23.222, -11.869, 19.129], [-26.085, -13.23, 19.293], [-28.813, -14.573, 19.186], [-19.309, -6.542, 19.214], [-22.065, -7.923, 19.071], [-24.84, -9.273, 19.262], [-22.108, -14.703, 19.225], [-24.876, -16.004, 19.27], [-27.709, -17.425, 19.124], [-20.212, -7.016, 22.112], [-22.994, -8.371, 22.112], [-20.212, -13.794, 22.112], [-22.994, -15.15, 22.112], [-25.776, -16.505, 22.112], [-17.43, -5.66, 22.112], [-16.734, -8.71, 22.112], [-19.516, -10.066, 22.112], [-22.298, -11.422, 22.112], [-25.081, -12.777, 22.112], [-27.863, -14.133, 22.112], [-30.645, -15.488, 22.112], [-14.648, -7.693, 25.046], [-17.43, -9.049, 25.046], [-20.212, -10.405, 25.046], [-22.994, -11.76, 25.046], [-25.776, -13.116, 25.046], [-28.558, -14.472, 25.046], [-19.516, -6.677, 25.046], [-22.299, -8.032, 25.046], [-25.081, -9.388, 25.046], [-22.299, -14.811, 25.046], [-25.081, -16.166, 25.046], [-27.863, -17.522, 25.046]]}, "structure_relaxed_by_DFT": {"cell_angstrom": [[-5.564, 4.067, 0.0], [-11.129, -12.201, 0.0], [0.0, 0.0, 30.545]], "elements": ["Si", "Si", "Si", "Si", "Si", "Pt", "Pt", "Pt", "Pt", "Pt", "Pt", "Pt", "Pt", "Pt", "Pt", "Si", "Si", "Si", "Si", "Si", "Pt", "Pt", "Pt", "Pt", "Pt", "Pt", "Pt", "Pt", "Pt", "Pt", "Si", "Si", "Si", "Si", "Si", "Pt", "Pt", "Pt", "Pt", "Pt", "Pt", "Pt", "Pt", "Pt", "Pt", "Pt", "Pt", "Pt", "Pt", "Pt", "Pt", "Pt", "Pt", "Pt", "Pt", "Si", "Si", "Si", "Si", "Si", "Pt", "Pt", "Pt", "Pt", "Pt", "Pt", "Pt", "Pt", "Pt", "Pt", "Si", "Si", "Si", "Si", "Si", "Sn", "Sn", "Sn", "Sn", "Sn", "Sn", "Sn", "Sn", "Sn", "Sn", "Sn", "Sn", "Sn", "Sn", "Sn", "Sn", "Sn", "Sn", "Sn", "Sn", "Sn", "Sn", "Sn", "Sn", "Sn", "Sn", "Sn", "Sn", "Sn", "Sn", "Sn", "Sn", "Sn", "Sn", "Sn", "Sn", "Sn", "Sn", "Sn", "Sn", "Sn", "Sn", "Sn", "Sn", "Sn", "Sn", "Sn", "Sn"], "positions_angstrom": [[-13.914, -5.712, 5.5], [-8.349, -1.645, 5.5], [-8.349, -5.712, 5.5], [-13.914, -9.779, 5.5], [-2.785, -1.645, 5.5], [-15.258, -7.745, 5.642], [-9.694, -3.678, 5.642], [-9.694, -7.745, 5.642], [-4.129, 0.389, 5.642], [-4.129, -3.678, 5.642], [-12.572, -7.745, 5.645], [-7.008, -3.678, 5.645], [-12.572, -3.678, 5.645], [-1.443, 0.389, 5.645], [-7.008, 0.389, 5.645], [-11.13, -7.744, 7.542], [-5.566, -3.677, 7.542], [-11.13, -3.677, 7.542], [-11.13, -11.811, 7.542], [-5.566, 0.39, 7.542], [-12.516, -5.711, 7.583], [-6.951, -1.644, 7.583], [-6.951, -5.711, 7.583], [-12.516, -9.778, 7.583], [-6.951, 2.423, 7.583], [-9.744, -9.777, 7.583], [-9.744, -1.644, 7.583], [-9.744, -5.71, 7.583], [-4.179, 2.424, 7.583], [-4.179, -1.644, 7.583], [-13.911, -5.71, 9.574], [-8.346, -1.643, 9.574], [-8.346, -5.71, 9.574], [-13.911, -9.777, 9.574], [-2.782, -1.643, 9.574], [-15.302, -7.743, 9.574], [-9.738, -3.676, 9.574], [-9.738, -7.743, 9.574], [-4.173, 0.391, 9.574], [-4.173, -3.676, 9.574], [-12.52, -7.743, 9.574], [-6.955, -3.676, 9.574], [-12.52, -3.676, 9.574], [-1.391, 0.391, 9.574], [-6.955, 0.391, 9.574], [-12.506, -5.704, 11.57], [-6.96, -1.608, 11.584], [-6.928, -5.726, 11.563], [-12.51, -9.758, 11.555], [-6.982, 2.48, 11.585], [-9.745, -9.764, 11.57], [-9.728, -1.637, 11.613], [-9.735, -5.721, 11.561], [-4.222, 2.434, 11.54], [-4.204, -1.574, 11.576], [-11.112, -7.732, 11.626], [-5.553, -3.656, 11.624], [-11.1, -3.668, 11.639], [-11.145, -11.788, 11.631], [-5.598, 0.418, 11.65], [-15.292, -7.698, 13.639], [-9.718, -3.723, 13.637], [-9.715, -7.687, 13.687], [-4.22, 0.549, 13.782], [-4.155, -3.6, 13.592], [-12.508, -7.75, 13.655], [-6.987, -3.657, 13.563], [-12.487, -3.729, 13.668], [-1.394, 0.494, 13.701], [-6.985, 0.516, 13.634], [-13.92, -5.686, 13.535], [-8.33, -1.595, 13.627], [-8.29, -5.715, 13.537], [-13.955, -9.713, 13.454], [-2.848, -1.532, 13.559], [-19.45, -7.777, 16.238], [-22.499, -8.587, 15.918], [-20.281, -13.859, 16.288], [-23.104, -14.83, 16.123], [-25.584, -16.69, 16.25], [-17.169, -5.607, 15.512], [-16.498, -9.37, 15.462], [-19.332, -10.766, 16.328], [-22.356, -11.51, 15.915], [-25.183, -12.695, 16.318], [-27.819, -13.928, 15.286], [-30.542, -15.551, 16.245], [-14.997, -7.867, 19.087], [-17.68, -9.201, 19.097], [-20.506, -10.568, 19.206], [-23.192, -11.928, 18.943], [-26.084, -13.304, 19.186], [-28.8, -14.64, 18.984], [-19.302, -6.586, 19.116], [-22.093, -7.947, 18.867], [-24.833, -9.322, 19.166], [-22.12, -14.784, 19.055], [-24.883, -16.104, 19.174], [-27.709, -17.465, 18.974], [-20.21, -7.043, 21.981], [-22.993, -8.398, 21.981], [-20.21, -13.821, 21.981], [-22.993, -15.177, 21.981], [-25.775, -16.532, 21.981], [-17.428, -5.687, 21.981], [-16.733, -8.737, 21.981], [-19.515, -10.093, 21.981], [-22.297, -11.448, 21.981], [-25.079, -12.804, 21.981], [-27.862, -14.16, 21.981], [-30.644, -15.516, 21.981], [-14.646, -7.72, 24.915], [-17.428, -9.076, 24.915], [-20.21, -10.432, 24.915], [-22.993, -11.787, 24.915], [-25.775, -13.143, 24.915], [-28.557, -14.499, 24.915], [-19.515, -6.704, 24.915], [-22.297, -8.059, 24.915], [-25.079, -9.415, 24.915], [-22.297, -14.838, 24.915], [-25.079, -16.193, 24.915], [-27.862, -17.549, 24.915]]}, "work_of_adhesion_is_capped": "The calculated work to part is larger than the metal's own work of cohesion, so the work of adhesion is the latter. The work to part is the interface's, and a margin of under about 0.1 J/m² doesn't settle which would break first.", "notes_on_the_results": {"warnings": ["By PET-MAD's energies of known phases, these two would react, by 0.09 eV an atom. This is their contact before any new phase has grown."]}, "run_times": ["search of a film's placings with PET-MAD (123 atoms): 91 s on 16 vCPUs (Intel Xeon).", "r²SCAN+rVV10 relaxation of a slab, 5 runs (48 to 123 atoms): 69 to 1,267 s each on 16 vCPUs (AMD EPYC, Intel Xeon)."]}